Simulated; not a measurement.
{"formula": "SrYbAl3O7", "space_group": "Cmm2", "property": "orbital make-up of the electronic states", "method": {"name": "r²SCAN, with Löwdin's projections of the states", "program": "our DFT code", "known_error": "In our tests on 61 crystals, our DFT code and VASP agreed within 0.05 eV on a centre and 1 point on a share nine times in ten, but another choice of orbitals often changes a share by 10 to 60% of itself, and typically moves a centre by 0.1 eV, or by 0.3 for an early metal's d and 0.7 for a metal's p."}, "notes": ["Our DFT code projects the states on free atoms' orbitals, made orthogonal by Löwdin's method, and our own script averages over energy, so counts and shares are approximate.", "A shell's centre is the mean energy of the middle 80% of its filled states, over all its element's atoms, and its marks are the means around their 10% and 90% points. Its count includes its share of the bonds, so a formally empty shell has one too.", "What a shell has below the lowest energy that is counted, as in the 2s bands of N, O and F, is left out, so its count can be short.", "Energies are from the valence-band top, and states are counted down to −12 eV. A shell may have gaps between its marks, so its centre is a mean and needn't be a level. Weight in a distant band can pull a mark far out, and the centre too.", "The shares of the highest filled and the lowest empty state are means over any states that are degenerate with them. Those within 0.3 eV can differ, since a flatter band nearby can outweigh that state.", "The rest of the states lies in shells that aren't named, such as most elements' outer s, or in no orbital, as between the atoms. Most metals' empty p shells aren't projected on, so their neighbours' counts and shares take in part of that weight.", "The empty d shell of Sr is projected on for the shares, and not for the counts.", "The d shells of Sr and Yb are wide enough to take in part of the neighbours' states, so their weight in the filled states can be too high.", "These states are calculated without spin–orbit coupling, which would split Yb 4f.", "The remaining notes are on the crystal's structure and ground state.", "r²SCAN binds trivalent Yb too weakly, by about 0.6 eV for each Yb atom beyond its usual error, and divalent YbCl₂ by 0.4, in our tests against measurement. It also puts Yb's filled 4f levels too high, which narrows the gap of a compound of divalent Yb or closes it.", "Beside the open 4f shell of trivalent Ce, Eu or Yb, the gap in r²SCAN usually opens at the 4f levels, and was 4 to 8 times too narrow in our tests on five oxides.", "With spin–orbit coupling a gap in r²SCAN is usually too narrow, so it needn't be nearer the real one than the gap without.", "r²SCAN can choose the wrong magnetic order, or give one to a crystal that really has none."], "caution": "The crystal's structure or ground state is in some doubt; see the notes after the results.", "structure": {"cell": {"a": 10.825, "b": 11.128, "c": 5.103}, "sites": [["Sr", "4e", 0, 0.1612, 0], ["Yb", "4d", 0.3418, 0, 0.031], ["Al", "4c", 0.25, 0.25, 0.4964], ["Al", "4d", 0.1518, 0, 0.4699], ["Al", "4e", 0, 0.3609, 0.55], ["O", "2a", 0, 0, 0.3622], ["O", "2b", 0, 0.5, 0.7153], ["O", "4d", 0.167, 0, 0.8062], ["O", "4e", 0, 0.3766, 0.2093], ["O", "8f", 0.1249, 0.2873, 0.6926], ["O", "8f", 0.2225, 0.1213, 0.3003]], "relaxed_in": "r²SCAN", "starting_structure": "a guess, made by putting other elements into another crystal's structure, and relaxing or resizing it with learned potentials"}, "values": {"filled_shells": {"Yb 5d": {"electrons_per_atom": 1.1, "centre_eV": -2.43, "lower_mark_eV": -4.5, "upper_mark_eV": -0.9}, "Yb 4f": {"electrons_per_atom": 13.1, "centre_eV": -1.19, "lower_mark_eV": -2.2, "upper_mark_eV": -0.2}, "Al 3p": {"electrons_per_atom": 0.7, "centre_eV": -3.02, "lower_mark_eV": -4.4, "upper_mark_eV": -1.4}, "O 2p": {"electrons_per_atom": 5.2, "centre_eV": -1.98, "lower_mark_eV": -4.1, "upper_mark_eV": -0.5}}, "shares_within_0.3_eV_of_the_valence_band_top_percent": {"Yb 4f": 55, "O 2p": 42, "Sr 4d": 1, "Al 3p": 1, "the rest": 1}, "shares_within_0.3_eV_of_the_conduction_band_bottom_percent": {"Yb 4f": 90, "O 2p": 8, "the rest": 1}, "shares_of_the_highest_filled_state_percent": {"Yb 4f": 58, "O 2p": 40, "the rest": 1}, "shares_of_the_lowest_empty_state_percent": {"Yb 4f": 93, "O 2p": 6, "Al 3p": 1, "the rest": 1}, "other_spins_edge_below_the_valence_band_top_eV": 0.13, "other_spins_edge_above_the_conduction_band_bottom_eV": 3.77, "top_and_bottom_have_opposite_spins": false}, "ground_state": {"method": "r²SCAN", "program": "our DFT code", "energy_above_hull_meV_per_atom": 39, "magnetic_order": "ferromagnetic", "kind_of_order_is_decided_in_this_method": false}, "notes_on_the_results": {"notes": ["The remaining notes are on the crystal's structure and ground state.", "The magnetic order is undecided, since the lowest states are too close to rank with confidence."]}, "run_times": {"this_property": ["Our DFT code, r²SCAN single point with density of states, 2 runs (24 atoms, 96 k-points, 539-point k-mesh for the density of states, spin-polarised): 2.5 to 4.6 min each on 16 vCPUs (Intel Xeon).", "Of these, the runs added for the analysis of the shells (methods run: r²SCAN) used 73 vCPU-minutes.", "Of these, the runs added for the analysis of the band edges (methods run: r²SCAN) used 40 vCPU-minutes.", "A calculation may also rest on runs that weren't added for it."]}}